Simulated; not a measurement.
{"material": "Sn(100) on ZnTiO₃(10−14) (ilmenite structure)", "family": "metal films on oxides and halides", "design": {"metal": "Sn(100)", "substrate": "ZnTiO3(10-14)"}, "interface": "Sn(100) on ZnTiO₃(10−14) (ilmenite structure)", "metal_structure": "β-tin", "model": "A clean film on a clean face, at 0 K. It is strained to a common cell with at least six of its atoms to a layer, and never to a smaller one or a multiple of that, even where the two lattices match, so it usually meets the face at many different sites. The work of adhesion is the work to part them, or twice the metal's surface energy if that is less. The contact angle follows from it by the Young–Dupré equation.", "method": "r²SCAN+rVV10 with PAW at 450 eV, in the DFT code. The learned potential PET-MAD searched for the face's reconstruction and the film's placing, and DFT relaxed the lowest that it found, with the ceramic's lower half held and the film's outer layers rigid. There is no dipole correction. Each material's crystal and surface energy, and an insulator's band edges, were calculated once beforehand, and aren't among this design's timed runs.", "check_against_measurements": {"summary": "The work of adhesion was compared with published wetting, mostly read at second hand (Harding 1970, Ogino 1973, Li 1992, Gladkikh 2015, and others). Nearly all is of liquid drops, whose works were divided by 0.78, the median ratio of the liquids' measured tensions to the calculated surface energies. On 46 pairs, changes were 0.73 J/m² off, against 0.84 for predicting none, but changes of substrate alone were no better than predicting none, and Fe, Co and Ni on silica came out about 1 J/m² too low. So the least change is supported only for a change of metal. A single contact angle, fitted to all pairs, does better, at 0.60. Pairs that reacted in the laboratory were left out, though some are allowed here, such as Ti on MgO. The angle was not scored, and the height and the barrier are unchecked. Three pairs that were found later, on Y₂O₃ and BaTiO₃, were missed by 0.4 to 0.6 J/m², and leave those figures nearly as they are. Only 16 of the listed crystals were compared, so the rest are unchecked, as are films of Sb, Bi and compounds.", "properties": {"work of adhesion": {"bar": "missed, with an error in a change of 0.73 J/m² where at most 0.45 was allowed, and 73% of signs right where 80% were needed", "least_change_taken_as_resolved": "0.8 J/m²"}}, "failed": {"a work of adhesion's change between two substrates": "an error in a change of 0.68 J/m², against a bar of 0.45 and 0.60 for predicting no change"}}, "warnings": ["To fit the cell, the film is strained by over 7% in one direction, far more than a thick film would hold. The work to part is that strained film's, while the metal's surface energy, which sets the contact angle and caps the work of adhesion, is the unstrained one.", "A barrier below about 1 eV may be no barrier at all, since r²SCAN's Fermi level stops near its own conduction edge, which lies up to 0.8 eV below HSE06's.", "There is no Hubbard U, and no spin unless the metal is a magnet, so electrons that pass to the oxide's cations are poorly described."], "work_of_adhesion_J_per_m2": 0.54, "work_to_part_J_per_m2": 0.54, "work_to_part_before_sides_relax_J_per_m2": 0.74, "work_to_part_by_PET_MAD_J_per_m2": 0.21, "given_back_as_sides_relax_J_per_m2": {"film": 0.05, "ceramic": 0.15}, "contact_angle_degrees": 95, "metal_surface_energy_J_per_m2": 0.59, "ceramic_surface_energy_mean_of_both_faces_J_per_m2": 1.14, "first_layer_above_highest_ceramic_atom_angstrom": 2.13, "first_layer_to_nearest_ceramic_atom": {"Sn–O": {"least_angstrom": 2.22, "mean_angstrom": 2.97, "film_atoms": 12, "film_atoms_near_the_least": 3, "near_means_within_angstrom": 0.35}, "Sn–Ti": {"least_angstrom": 3.31, "mean_angstrom": 3.88, "film_atoms": 12, "film_atoms_near_the_least": 5, "near_means_within_angstrom": 0.35}, "Sn–Zn": {"least_angstrom": 2.73, "mean_angstrom": 3.88, "film_atoms": 12, "film_atoms_near_the_least": 1, "near_means_within_angstrom": 0.35}}, "in_the_top_angstrom_of_a_cell_of_the_bare_face": "3 O and 1 Ti", "area_angstrom2": 112.9, "film_principal_strains": [0.073, -0.0524], "angle_as_laid_between_film_shortest_in_plane_bond_and_face_shortest_repeat_degrees": 22.8, "k_mesh": [3, 2, 1], "electron_barrier_with_HSE06_edges_eV": 0.91, "ceramic_HSE06_gap_on_its_mesh_eV": 4.86, "barrier_range_over_the_middle_atoms_eV": 0.19, "barrier_definition": "The bulk's HSE06 conduction edge, lined up on the electrostatic potential at the slab's middle atoms, less the slab's r²SCAN+rVV10 Fermi level. The range is the span of those atoms' line-ups. That span is between single sites of a thin, relaxed slab, and isn't the mean's error. In 173 test designs the innermost atoms alone moved the mean by at most about 0.25 eV.", "bulk_HSE06_and_r2SCAN_edges_seconds_on_16_CPUs": 42, "crystals": ["ZnTiO₃ is indexed in R-3, with a = 5.060 Å, c = 13.821 Å, as DFT relaxed it. It started from the Materials Project's entry mp-14142, which PET-MAD relaxed first."], "structure_relaxed_by_PET_MAD": {"cell_angstrom": [[-3.307, -8.368, 0.0], [11.843, -4.184, 0.0], [0.0, 0.0, 32.885]], "elements": ["O", "O", "O", "O", "O", "O", "O", "O", "O", "Ti", "Ti", "Ti", "Zn", "Zn", "Zn", "Zn", "Zn", "Zn", "Ti", "Ti", "Ti", "O", "O", "O", "O", "O", "O", "O", "O", "O", "O", "O", "O", "O", "O", "O", "O", "O", "O", "Ti", "Ti", "Ti", "Zn", "Zn", "Zn", "Zn", "Zn", "Zn", "Ti", "Ti", "Ti", "O", "O", "O", "O", "O", "O", "O", "O", "O", "O", "O", "O", "O", "O", "O", "O", "O", "O", "Ti", "Ti", "Ti", "Zn", "Zn", "Zn", "Zn", "Zn", "Zn", "Ti", "Ti", "Ti", "O", "O", "O", "O", "O", "O", "O", "O", "O", "O", "O", "O", "O", "O", "O", "O", "O", "O", "Ti", "Ti", "Ti", "Zn", "Zn", "Zn", "Zn", "Zn", "Zn", "Ti", "Ti", "Ti", "O", "O", "O", "O", "O", "O", "O", "O", "O", "Sn", "Sn", "Sn", "Sn", "Sn", "Sn", "Sn", "Sn", "Sn", "Sn", "Sn", "Sn", "Sn", "Sn", "Sn", "Sn", "Sn", "Sn", "Sn", "Sn", "Sn", "Sn", "Sn", "Sn", "Sn", "Sn", "Sn", "Sn", "Sn", "Sn", "Sn", "Sn", "Sn", "Sn", "Sn", "Sn", "Sn", "Sn", "Sn", "Sn", "Sn", "Sn", "Sn", "Sn", "Sn", "Sn", "Sn", "Sn"], "positions_angstrom": [[-1.112, -8.775, 5.5], [7.886, -8.775, 5.5], [5.04, -4.591, 5.5], [2.331, -5.399, 6.198], [11.329, -5.399, 6.198], [5.176, -9.583, 6.198], [4.641, -2.062, 6.19], [-1.511, -6.246, 6.19], [7.486, -6.246, 6.19], [3.542, -4.013, 6.454], [-2.61, -8.197, 6.454], [6.387, -8.197, 6.454], [3.22, -10.2, 6.655], [0.375, -6.016, 6.655], [9.373, -6.016, 6.655], [3.107, -7.007, 7.048], [0.262, -2.823, 7.048], [5.952, -11.19, 7.048], [-0.009, -9.374, 6.8], [8.988, -9.374, 6.8], [6.143, -5.19, 6.8], [2.227, -2.7, 7.012], [7.918, -11.068, 7.012], [5.073, -6.884, 7.012], [1.068, -7.768, 7.207], [10.065, -7.768, 7.207], [7.22, -3.585, 7.207], [-1.706, -8.584, 7.992], [7.292, -8.584, 7.992], [4.447, -4.4, 7.992], [3.211, -8.891, 8.17], [0.366, -4.707, 8.17], [9.364, -4.707, 8.17], [3.83, -1.37, 8.869], [9.52, -9.738, 8.869], [6.675, -5.554, 8.869], [2.635, -6.394, 8.982], [-0.21, -2.211, 8.982], [5.48, -10.578, 8.982], [1.51, -8.191, 9.166], [-1.335, -4.007, 9.166], [7.662, -4.007, 9.166], [1.771, -1.888, 9.307], [7.462, -10.256, 9.307], [4.616, -6.072, 9.307], [4.486, -3.128, 9.562], [-1.666, -7.312, 9.562], [7.332, -7.312, 9.562], [4.204, -9.401, 9.673], [1.358, -5.218, 9.673], [10.356, -5.218, 9.673], [0.282, -6.983, 9.889], [9.279, -6.983, 9.889], [6.434, -2.799, 9.889], [5.231, -7.856, 9.955], [2.386, -3.672, 9.955], [8.076, -12.04, 9.955], [2.558, -8.621, 10.688], [-0.287, -4.438, 10.688], [8.71, -4.438, 10.688], [1.746, -0.634, 10.944], [7.448, -9.006, 10.952], [4.593, -4.822, 10.938], [1.92, -5.622, 11.659], [10.915, -5.621, 11.664], [4.77, -9.807, 11.658], [4.012, -2.294, 11.738], [-2.141, -6.476, 11.752], [6.863, -6.483, 11.736], [2.934, -4.067, 11.905], [-3.22, -8.248, 11.911], [5.787, -8.258, 11.908], [2.665, -10.342, 11.992], [-0.181, -6.156, 11.994], [8.82, -6.151, 12.014], [2.549, -7.415, 12.233], [-0.299, -3.229, 12.225], [8.702, -3.232, 12.232], [2.772, -1.107, 12.426], [8.47, -9.465, 12.445], [5.616, -5.3, 12.418], [4.506, -7.071, 12.622], [1.655, -2.882, 12.625], [7.346, -11.249, 12.635], [0.466, -7.907, 12.756], [9.468, -7.898, 12.79], [6.623, -3.731, 12.74], [1.058, -0.389, 13.465], [6.762, -8.756, 13.47], [3.912, -4.575, 13.452], [2.695, -9.065, 13.619], [-0.148, -4.863, 13.613], [8.847, -4.89, 13.65], [3.224, -1.504, 14.412], [8.93, -9.866, 14.439], [6.064, -5.693, 14.415], [2.055, -6.561, 14.642], [-0.81, -2.354, 14.7], [4.883, -10.736, 14.634], [0.934, -8.258, 14.735], [9.953, -8.252, 14.775], [7.078, -4.065, 14.714], [4.014, -6.407, 14.547], [1.146, -2.206, 14.543], [6.841, -10.582, 14.546], [3.885, -3.271, 14.96], [-2.279, -7.46, 14.984], [6.735, -7.454, 14.989], [3.614, -9.436, 15.14], [0.803, -5.236, 15.111], [9.746, -5.244, 15.193], [-0.368, -7.229, 15.413], [8.637, -7.224, 15.454], [5.785, -3.024, 15.402], [4.766, -8.023, 15.429], [1.934, -3.82, 15.413], [10.902, -3.817, 15.445], [2.038, -8.868, 16.148], [-0.73, -4.68, 16.158], [8.142, -4.652, 16.154], [0.98, -11.819, 18.67], [6.974, -13.997, 18.745], [1.847, -8.916, 18.321], [7.734, -11.075, 18.546], [-0.62, -14.422, 18.626], [5.203, -16.551, 18.663], [4.162, -12.936, 18.249], [-1.96, -10.829, 18.724], [4.775, -10.01, 18.719], [-1.094, -7.862, 18.632], [2.368, -15.347, 18.568], [-3.752, -13.279, 18.337], [3.101, -14.341, 21.368], [-2.806, -12.271, 21.499], [4.177, -11.559, 21.449], [-1.75, -9.437, 21.476], [5.268, -8.736, 21.474], [-0.645, -6.662, 21.411], [0.28, -12.993, 21.464], [6.188, -15.106, 21.474], [1.324, -10.17, 21.487], [7.249, -12.275, 21.431], [-0.872, -15.748, 21.413], [5.032, -17.884, 21.403], [0.623, -12.064, 24.452], [6.544, -14.156, 24.452], [1.725, -9.275, 24.452], [7.647, -11.367, 24.452], [-0.479, -14.853, 24.452], [5.442, -16.945, 24.452], [3.859, -12.413, 24.452], [-2.062, -10.321, 24.452], [4.962, -9.623, 24.452], [-0.96, -7.532, 24.452], [2.757, -15.202, 24.452], [-3.164, -13.11, 24.452], [3.033, -14.505, 27.385], [-2.889, -12.413, 27.385], [4.135, -11.715, 27.385], [-1.786, -9.624, 27.385], [5.237, -8.926, 27.385], [-0.684, -6.834, 27.385], [0.348, -12.761, 27.385], [6.269, -14.853, 27.385], [1.45, -9.972, 27.385], [7.371, -12.064, 27.385], [-0.755, -15.551, 27.385], [5.166, -17.642, 27.385]]}, "structure_relaxed_by_DFT": {"cell_angstrom": [[-3.307, -8.368, 0.0], [11.843, -4.184, 0.0], [0.0, 0.0, 32.885]], "elements": ["O", "O", "O", "O", "O", "O", "O", "O", "O", "Ti", "Ti", "Ti", "Zn", "Zn", "Zn", "Zn", "Zn", "Zn", "Ti", "Ti", "Ti", "O", "O", "O", "O", "O", "O", "O", "O", "O", "O", "O", "O", "O", "O", "O", "O", "O", "O", "Ti", "Ti", "Ti", "Zn", "Zn", "Zn", "Zn", "Zn", "Zn", "Ti", "Ti", "Ti", "O", "O", "O", "O", "O", "O", "O", "O", "O", "O", "O", "O", "O", "O", "O", "O", "O", "O", "Ti", "Ti", "Ti", "Zn", "Zn", "Zn", "Zn", "Zn", "Zn", "Ti", "Ti", "Ti", "O", "O", "O", "O", "O", "O", "O", "O", "O", "O", "O", "O", "O", "O", "O", "O", "O", "O", "Ti", "Ti", "Ti", "Zn", "Zn", "Zn", "Zn", "Zn", "Zn", "Ti", "Ti", "Ti", "O", "O", "O", "O", "O", "O", "O", "O", "O", "Sn", "Sn", "Sn", "Sn", "Sn", "Sn", "Sn", "Sn", "Sn", "Sn", "Sn", "Sn", "Sn", "Sn", "Sn", "Sn", "Sn", "Sn", "Sn", "Sn", "Sn", "Sn", "Sn", "Sn", "Sn", "Sn", "Sn", "Sn", "Sn", "Sn", "Sn", "Sn", "Sn", "Sn", "Sn", "Sn", "Sn", "Sn", "Sn", "Sn", "Sn", "Sn", "Sn", "Sn", "Sn", "Sn", "Sn", "Sn"], "positions_angstrom": [[-1.112, -8.775, 5.5], [7.886, -8.775, 5.5], [5.04, -4.591, 5.5], [2.331, -5.399, 6.198], [11.329, -5.399, 6.198], [5.176, -9.583, 6.198], [4.641, -2.062, 6.19], [-1.511, -6.246, 6.19], [7.486, -6.246, 6.19], [3.542, -4.013, 6.454], [-2.61, -8.197, 6.454], [6.387, -8.197, 6.454], [3.22, -10.2, 6.655], [0.375, -6.016, 6.655], [9.373, -6.016, 6.655], [3.107, -7.007, 7.048], [0.262, -2.823, 7.048], [5.952, -11.19, 7.048], [-0.009, -9.374, 6.8], [8.988, -9.374, 6.8], [6.143, -5.19, 6.8], [2.227, -2.7, 7.012], [7.918, -11.068, 7.012], [5.073, -6.884, 7.012], [1.068, -7.768, 7.207], [10.065, -7.768, 7.207], [7.22, -3.585, 7.207], [-1.706, -8.584, 7.992], [7.292, -8.584, 7.992], [4.447, -4.4, 7.992], [3.211, -8.891, 8.17], [0.366, -4.707, 8.17], [9.364, -4.707, 8.17], [3.83, -1.37, 8.869], [9.52, -9.738, 8.869], [6.675, -5.554, 8.869], [2.635, -6.394, 8.982], [-0.21, -2.211, 8.982], [5.48, -10.578, 8.982], [1.51, -8.191, 9.166], [-1.335, -4.007, 9.166], [7.662, -4.007, 9.166], [1.771, -1.888, 9.307], [7.462, -10.256, 9.307], [4.616, -6.072, 9.307], [4.486, -3.128, 9.562], [-1.666, -7.312, 9.562], [7.332, -7.312, 9.562], [4.204, -9.401, 9.673], [1.358, -5.218, 9.673], [10.356, -5.218, 9.673], [0.282, -6.983, 9.889], [9.279, -6.983, 9.889], [6.434, -2.799, 9.889], [5.231, -7.856, 9.955], [2.386, -3.672, 9.955], [8.076, -12.04, 9.955], [2.558, -8.621, 10.688], [-0.287, -4.438, 10.688], [8.71, -4.438, 10.688], [1.751, -0.652, 10.917], [7.452, -9.016, 10.908], [4.59, -4.834, 10.91], [1.925, -5.635, 11.618], [10.926, -5.636, 11.62], [4.779, -9.808, 11.608], [4.013, -2.328, 11.669], [-2.134, -6.509, 11.677], [6.866, -6.5, 11.67], [2.949, -4.089, 11.931], [-3.193, -8.279, 11.921], [5.8, -8.262, 11.917], [2.654, -10.371, 11.991], [-0.183, -6.208, 11.984], [8.813, -6.179, 12.012], [2.567, -7.407, 12.274], [-0.294, -3.239, 12.267], [8.726, -3.214, 12.253], [2.779, -1.155, 12.415], [8.478, -9.498, 12.402], [5.625, -5.316, 12.4], [4.532, -7.073, 12.605], [1.666, -2.902, 12.606], [7.377, -11.265, 12.599], [0.47, -7.967, 12.692], [9.467, -7.94, 12.712], [6.647, -3.763, 12.651], [1.096, -0.408, 13.442], [6.807, -8.746, 13.417], [3.948, -4.559, 13.436], [2.715, -9.104, 13.551], [-0.181, -4.941, 13.547], [8.874, -4.93, 13.585], [3.281, -1.583, 14.375], [8.943, -9.928, 14.385], [6.105, -5.7, 14.361], [2.099, -6.624, 14.456], [-0.778, -2.423, 14.529], [4.994, -10.76, 14.438], [1.011, -8.346, 14.666], [9.984, -8.308, 14.706], [7.176, -4.099, 14.621], [4.055, -6.386, 14.602], [1.198, -2.228, 14.598], [6.936, -10.615, 14.559], [3.917, -3.363, 15.125], [-2.224, -7.513, 15.036], [6.751, -7.469, 15.006], [3.68, -9.517, 15.06], [0.783, -5.368, 15.041], [9.802, -5.322, 15.134], [-0.278, -7.256, 15.349], [8.677, -7.252, 15.387], [5.958, -2.965, 15.28], [4.809, -8.069, 15.333], [1.84, -3.933, 15.31], [10.951, -3.908, 15.377], [2.105, -8.894, 16.051], [-0.76, -4.736, 16.065], [8.202, -4.662, 16.055], [0.981, -12.124, 17.798], [7.021, -14.021, 18.385], [1.771, -9.178, 18.244], [7.714, -11.017, 18.247], [-0.857, -14.595, 18.18], [5.165, -16.452, 18.325], [4.134, -12.949, 18.144], [-1.909, -10.797, 18.08], [4.751, -10.01, 18.342], [-1.099, -7.886, 18.125], [2.27, -15.356, 18.175], [-3.779, -13.294, 18.291], [3.278, -14.355, 20.993], [-2.562, -12.228, 21.147], [3.932, -11.388, 21.123], [-1.918, -9.305, 20.817], [5.348, -8.712, 21.057], [-0.548, -6.638, 21.147], [0.534, -12.938, 20.671], [6.4, -15.204, 21.112], [1.096, -10.037, 21.238], [6.987, -12.232, 21.093], [-0.777, -15.685, 21.051], [5.105, -17.946, 21.062], [0.587, -12.045, 24.019], [6.508, -14.137, 24.019], [1.689, -9.256, 24.019], [7.61, -11.348, 24.019], [-0.516, -14.834, 24.019], [5.406, -16.926, 24.019], [3.823, -12.394, 24.019], [-2.098, -10.302, 24.019], [4.926, -9.604, 24.019], [-0.996, -7.512, 24.019], [2.721, -15.183, 24.019], [-3.201, -13.091, 24.019], [2.996, -14.486, 26.952], [-2.925, -12.394, 26.952], [4.099, -11.696, 26.952], [-1.823, -9.604, 26.952], [5.201, -8.907, 26.952], [-0.72, -6.815, 26.952], [0.311, -12.742, 26.952], [6.233, -14.834, 26.952], [1.414, -9.953, 26.952], [7.335, -12.045, 26.952], [-0.791, -15.532, 26.952], [5.13, -17.624, 26.952]]}, "run_times": ["search of a film's placings with PET-MAD (168 atoms): 172 s on 16 vCPUs (AMD EPYC).", "r²SCAN+rVV10 relaxation of a slab, 5 runs (48 to 168 atoms): 42 to 1,163 s each on 16 vCPUs (AMD EPYC).", "r²SCAN+rVV10 levels of a slab (168 atoms): 193 s on 16 vCPUs (Intel Xeon)."]}